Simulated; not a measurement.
{"formula": "Mg8Mn3O11", "space_group": "R-3m", "property": "electric field gradients and quadrupole couplings", "method": {"name": "r²SCAN+U (U = 1.7 eV on Mn)", "program": "dft", "known_error": "In our tests on 74 crystals, none a known magnet or with a U, 83 quadrupole couplings lay typically 10% from the measured ones, but small ones can be far off, and in four salts with nearly degenerate d orbitals Fe's Mössbauer splittings were mostly 1.6 to 3 times too large."}, "notes": ["The gradients are for atoms at rest. Vzz is the tensor's principal value of largest size. A coupling is the size of eQVzz/h, for the isotope's tabulated quadrupole moment Q (Stone, IAEA, INDC(NDS)-0833, 2021). A site's number counts its element's sites in the structure's order.", "The gradients are those of the magnetic state, whose order, uneven filling of the orbitals or slight distortion can give a site a gradient or an asymmetry that the structure's symmetry forbids. Where it makes a site's atoms differ, the largest is given. An NQR line leaves out the hyperfine field of that order, which would split it.", "The remaining notes are on the crystal's structure and ground state.", "A non-collinear magnetic order, of which none was calculated, may be lower.", "In our tests on oxides of divalent Mn or Ni, the gap in r²SCAN with a U was mostly too narrow, by up to 1.8 eV.", "r²SCAN+U can choose the wrong magnetic order, or give one to a crystal that really has none."], "structure": {"cell": {"a": 3.013, "c": 81.915}, "sites": [["Mg", "6c", 0, 0, 0.1814], ["Mg", "6c", 0, 0, 0.2728], ["Mg", "6c", 0, 0, 0.3643], ["Mg", "6c", 0, 0, 0.4557], ["Mn", "3a", 0, 0, 0], ["Mn", "6c", 0, 0, 0.0914], ["O", "3b", 0, 0, 0.5], ["O", "6c", 0, 0, 0.0457], ["O", "6c", 0, 0, 0.1372], ["O", "6c", 0, 0, 0.2254], ["O", "6c", 0, 0, 0.3168], ["O", "6c", 0, 0, 0.4083]], "relaxed_in": "r²SCAN+U (U = 1.7 eV on Mn)", "starting_structure": "a calculated one from the Materials Project"}, "values": {"sites": {"Mg1": {"Vzz_1e21_V_per_m2": 0.145, "asymmetry": 0.43, "isotope": "25Mg", "quadrupole_coupling_size_MHz": 0.696, "highest_NQR_line_MHz": 0.202}, "Mg2": {"Vzz_1e21_V_per_m2": 0.168, "asymmetry": 0.32, "isotope": "25Mg", "quadrupole_coupling_size_MHz": 0.811, "highest_NQR_line_MHz": 0.239}, "Mg3": {"Vzz_1e21_V_per_m2": 0.168, "asymmetry": 0.29, "isotope": "25Mg", "quadrupole_coupling_size_MHz": 0.809, "highest_NQR_line_MHz": 0.239}, "Mg4": {"Vzz_1e21_V_per_m2": 0.169, "asymmetry": 0.37, "isotope": "25Mg", "quadrupole_coupling_size_MHz": 0.812, "highest_NQR_line_MHz": 0.238}, "Mn1": {"Vzz_1e21_V_per_m2": -1.68, "asymmetry": 0.22, "Vzz_axis": "along c", "isotope": "55Mn", "quadrupole_coupling_size_MHz": 13.4, "highest_NQR_line_MHz": 3.98}, "Mn2": {"Vzz_1e21_V_per_m2": -1.68, "asymmetry": 0.19, "Vzz_axis": "along c", "isotope": "55Mn", "quadrupole_coupling_size_MHz": 13.4, "highest_NQR_line_MHz": 3.99}, "O1": {"Vzz_1e21_V_per_m2": -0.45, "asymmetry": 0.25, "isotope": "17O", "quadrupole_coupling_size_MHz": 0.276, "highest_NQR_line_MHz": 0.082}, "O2": {"Vzz_1e21_V_per_m2": -0.45, "asymmetry": 0.25, "isotope": "17O", "quadrupole_coupling_size_MHz": 0.276, "highest_NQR_line_MHz": 0.082}, "O3": {"Vzz_1e21_V_per_m2": -0.45, "asymmetry": 0.25, "isotope": "17O", "quadrupole_coupling_size_MHz": 0.277, "highest_NQR_line_MHz": 0.082}, "O4": {"Vzz_1e21_V_per_m2": 0.78, "asymmetry": 0.07, "isotope": "17O", "quadrupole_coupling_size_MHz": 0.486, "highest_NQR_line_MHz": 0.146}, "O5": {"Vzz_1e21_V_per_m2": 0.79, "asymmetry": 0.08, "isotope": "17O", "quadrupole_coupling_size_MHz": 0.486, "highest_NQR_line_MHz": 0.146}, "O6": {"Vzz_1e21_V_per_m2": 0.79, "asymmetry": 0.07, "isotope": "17O", "quadrupole_coupling_size_MHz": 0.486, "highest_NQR_line_MHz": 0.146}}}, "ground_state": {"method": "r²SCAN+U", "program": "dft", "energy_above_hull_meV_per_atom": 14, "magnetic_order": "antiferromagnetic"}, "notes_on_the_results": {"notes": ["By Löwdin's projections, Mn1's d orbitals hold 5.29 electrons, and dxy + dx²−y² − (dxz + dyz)/2 − dz² is −0.01, with z along the axis of Vzz; Mn2's d orbitals hold 5.29 electrons, and dxy + dx²−y² − (dxz + dyz)/2 − dz² is −0.01, with z along the axis of Vzz. These counts move charge from anions to cations, so they compare only between sites with like neighbours, and to about 0.03 electron. A positive imbalance makes Vzz more positive, but uneven p orbitals, which aren't counted, often outweigh it."]}, "run_times": {"this_property": ["r²SCAN+U single point with electric field gradients (44 atoms, 120 k-points, spin-polarised): 63 s on 16 vCPUs (AMD EPYC).", "r²SCAN+U single point (44 atoms, 120 k-points, spin-polarised): 87 s on 16 vCPUs (AMD EPYC).", "Together these used 40 vCPU-minutes."]}}